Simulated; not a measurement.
{"formula": "WFeP", "space_group": "Pnma", "property": "a calculation that gave no result", "of": {"calculation": "magnetocrystalline anisotropy", "settings": {"functional": "r2SCAN", "self-consistent": false}}, "method": {"name": "magnetocrystalline anisotropy, for the crystal as relaxed in r²SCAN", "program": "dft"}, "notes": ["The remaining notes are on the crystal's structure and ground state.", "r²SCAN puts the magnetic metals Cr, Fe and Co too low in energy beside many of their compounds, so one that has been made can seem unstable, most of all where that element is among its competing phases."], "caution": "The crystal's structure or ground state is in some doubt; see the notes after the results.", "structure": {"cell": {"a": 5.871, "b": 3.638, "c": 6.68}, "sites": [["W", "4c", 0.0274, 0.25, 0.1703], ["Fe", "4c", 0.1403, 0.25, 0.5643], ["P", "4c", 0.2724, 0.25, 0.8777]], "relaxed_in": "r²SCAN", "starting_structure": "a calculated one, made by putting other elements into a structure from the Materials Project or the Crystallography Open Database and relaxing it with the learned potential PET-OMat"}, "ground_state": {"method": "r²SCAN", "program": "dft", "energy_above_hull_meV_per_atom": 24, "magnetic_order": "antiferromagnetic", "kind_of_order_is_decided_in_this_method": false}, "notes_on_the_results": {"notes": ["The anisotropy is not settled, since the spins' response to spin–orbit coupling could not be solved.", "The remaining notes are on the crystal's structure and ground state.", "The magnetic order is undecided, since the lowest states are too close to rank with confidence. DFT often gives a metal weak moments that the real one lacks, so this one's may not be real."]}, "run_times": {"this_calculation": ["r²SCAN single point with force-theorem magnetic anisotropy, stopped by an error (12 atoms, 350 k-points, spin-polarised): 3.4 min on 16 vCPUs (Intel Xeon)."]}}